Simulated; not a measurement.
{"formula": "Ag3Br2F", "space_group": "Cmc2_1", "property": "Bader charges", "method": {"name": "r²SCAN, with Bader's analysis of the density", "program": "our DFT code", "known_error": "In our tests on over 100 crystals, our DFT code's and VASP's mean charges of an element differed by 0.01 e in the median, and by about 0.3 e at most, in perchlorates, where our DFT code's match a calculation with all the electrons."}, "notes": ["A Bader charge is not an oxidation state: in a salt it's usually smaller, and in an alloy it also counts how the atoms share the space.", "Our own script averages the atoms' charges, and gives any maximum of the density on a bond between two like atoms of a non-metal or metalloid to those atoms.", "The remaining notes are on the crystal's structure and ground state.", "r²SCAN puts Cu's and Ag's filled d levels too high, so such a compound's gap is typically 1 to 2 eV too narrow, and can close."], "values": {"mean_charges_e": {"Ag": 0.58, "Br": -0.49, "F": -0.77}, "mean_basin_volumes_Å3": {"Ag": 19.7, "Br": 28.5, "F": 13.5}}, "structure": {"cell": {"a": 12.235, "b": 7.003, "c": 6.048}, "sites": [["Ag", "4a", 0, 0.0604, 0], ["Ag", "8b", 0.143, 0.4726, 0.3816], ["Br", "8b", 0.161, 0.1752, 0.6735], ["F", "4a", 0, 0.3752, 0.1254]], "relaxed_in": "r²SCAN", "starting_structure": "a calculated one from the Alexandria database"}, "ground_state": {"method": "r²SCAN", "program": "our DFT code", "energy_above_hull_meV_per_atom": 10, "magnetic_order": "none"}, "run_times": {"this_property": ["Our DFT code, r²SCAN single point with Bader charges (12 atoms, 144 k-points): 45 s on 4 vCPUs (Intel Xeon)."]}}